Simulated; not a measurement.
{"formula": "Ti6Al2C", "space_group": "Fm-3m", "property": "relaxed structure and formation energy", "method": {"name": "r²SCAN", "program": "our DFT code", "known_error": "On alloys and other crystals with few anions or none in our tests, it missed measured formation enthalpies by 0.05 eV per atom and volumes by 1.5% on average. Its competing phases and elements may have used any of our builds. Put on one zero, their energies agreed within 0.13 meV per atom in nine of ten, but about one magnetic run in fifty ended in another state."}, "notes": ["A learned potential took the relaxation's first steps, and DFT finished it. No distortion of lower symmetry was looked for, except any that an order of spins or orbitals brings, so the crystal may be unstable against one.", "The hull is built from a list of measured and predicted phases of these elements, in the same method. Most of those were relaxed by a learned potential and then loosely by DFT, which in a few left the potential's cell as it was.", "In our tests the cohesive energies of 22 transition metals missed by 0.4 eV per atom on average, and a compound carries its elements' errors in proportion.", "The states at the Fermi level are averaged over about 0.1 eV.", "The formation energy is relative to ω-Ti (lower in r²SCAN than its usual form), fcc Al and graphite.", "Our list of phases has no other structure of this formula, so none was compared."], "caution": "Some of these results are doubtful; see the notes after them.", "values": {"formation_energy_eV_per_atom": -0.453, "energy_above_hull_meV_per_atom": 48, "cohesive_energy_eV_per_atom": 5.22, "band_gap_eV": 0.0, "states_at_fermi_level_per_eV_per_atom": 1.16, "unenhanced_sommerfeld_coefficient_mJ_per_K2_per_mol_of_atoms": 2.74, "density_g_per_cm3": 4.21, "volume_Å3_per_atom": 15.47, "magnetic_order": "ferromagnetic", "kind_of_order_is_decided_in_this_method": true, "net_moment_μB_per_formula_unit": 2.36, "dimensions_of_bonding": 3, "is_polar": false, "nearest_neighbours_Å": {"Ti–C": 2.1, "Ti–Al": 2.91}, "neighbours": {"Ti": "1 C at 2.10 Å, 8 Ti (4 at 2.85 and 4 at 2.97 Å) and 4 Al at 2.91 Å", "Al": "12 Ti at 2.91 Å [cuboctahedron]", "C": "6 Ti at 2.10 Å [CTi₆ octahedron]"}, "lowest_mixture_of_other_formulas": [{"formula": "Ti3AlC", "space_group": "Pm-3m", "share_of_atoms": 0.556, "formation_energy_eV_per_atom": -0.665, "structure_is_from": "the Materials Project"}, {"formula": "Ti3Al", "space_group": "P6_3/mmc", "share_of_atoms": 0.444, "formation_energy_eV_per_atom": -0.296, "structure_is_from": "the Materials Project"}], "energy_above_that_mixture_meV_per_atom": 48}, "structure": {"cell": {"a": 8.228}, "sites": [["Ti", "24e", 0.2549, 0, 0], ["Al", "8c", 0.25, 0.25, 0.25], ["C", "4a", 0, 0, 0]], "relaxed_in": "r²SCAN", "before_relaxation": {"source": "a calculated one from the Alexandria database", "space_group": "Fm-3m", "cell": {"a": 8.247}, "sites": [["Ti", "24e", 0.2553, 0, 0], ["Al", "8c", 0.25, 0.25, 0.25], ["C", "4a", 0, 0, 0]]}}, "repeats": [{"of": "relaxation and ground state", "report": ["VASP relaxed Ti₆Al₂C again in r²SCAN, from our DFT code's structure but with its own starting spins, with VASP's own PAW files and energies of the elements. Our DFT code's values are in brackets.", "It has space group Fm-3m, with a = 8.228 Å (8.228 Å), and no atom shifted by more than 0.002 Å within the cell.", "Formation energy: −0.453 eV per atom (−0.453).", "Volume: 15.47 Å³ per atom (15.47).", "Gap: 0.00 eV (0.00).", "Net moment: 2.40 μB per formula unit (2.36).", "Largest site moment: 0.21 μB (0.21).", "Magnetism: undecided, since the lowest states are too close to rank with confidence. One has opposed spins and no net moment, and the results here are for another, which is ferromagnetic, with a net moment of 2.40 μB per formula unit (μ₀M = 0.201 T). The moments within atomic spheres, whose radii are about 0.4 of each atom's shortest bond and so grow with it, are Ti 0.21 μB. DFT often gives a metal weak moments that the real one lacks, so these may not be real.", "This is the lowest state found from ten collinear starts. On the structure relaxed from parallel spins, rougher runs with fewer k-points give the states these energies in meV per Ti, by the share of Ti–Ti pairs that are opposed: parallel, 0; none at 2.85 Å, 2/3 at 2.96 Å and none at 4.19 Å (0.2 μB on only 2/3 of the Ti), +5.2; none at 2.85 Å, half at 2.96 Å and none at 4.19 Å (0.2 μB on only 2/3 of the Ti), +5.3; none at 2.85 Å, half at 2.96 Å and all at 4.19 Å, +7.9. With each relaxed and with the full k-points, the best other state lies 4.2 meV per Ti higher. The list leaves out further states, from +14.2 up."], "run_times": {"this_calculation": ["The learned potential PET-OMat, finite-difference Hessian to precondition DFT's relaxation, 2 runs: 8 s (9 atoms) and 12 s (18 atoms) on 4 vCPUs (AMD EPYC)."]}}], "notes_on_the_results": {"notes": ["DFT often gives a metal weak moments that the real one lacks, so this one's may not be real."]}, "run_times": {"relaxation_and_ground_state": ["The learned potential PET-MAD, first guess at the structure, which DFT may not use (9 atoms): 12 s on 4 vCPUs (Intel Xeon).", "Our DFT code, r²SCAN single point, 14 runs: from 4 s (9 atoms, 6×6×6 k-mesh, light settings) to 59 s (18 atoms, 432 k-points, spin-polarised) on 4 vCPUs, summing to 4.6 min.", "Our DFT code, r²SCAN relaxation (9 atoms, 7×7×7 k-mesh, spin-polarised, 6 steps): 19 s on 4 vCPUs (Intel Xeon Platinum 8488C).", "Our DFT code, r²SCAN relaxation (18 atoms, 432 k-points, spin-polarised, 5 steps): 4 s on one H100 GPU.", "Our DFT code, r²SCAN single point with band energies (9 atoms, 864 k-points, bands at 72 k-points, spin-polarised): 16 s on 4 vCPUs (AMD EPYC 9R45).", "Together these used 21 vCPU-minutes and 4 s of an H100."]}}